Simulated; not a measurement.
{"formula": "YGaO3", "space_group": "C2/c", "property": "effective masses", "method": {"name": "r²SCAN without spin–orbit coupling or phonons, as the bare bands' conductivity masses, averaged over each edge's carriers at 300 K", "program": "The DFT code and BoltzTraP2 26.3.1", "known_error": "In our tests against HSE06 with spin–orbit coupling, r²SCAN's mean masses were 8% off for the electrons of 12 semiconductors and 13% off for the holes of nine, which were mostly too light."}, "notes": ["A carrier's mass is the harmonic mean over directions.", "The distance to the next band is the least at one k-point, among the states within 0.1 eV of the edge.", "Coordinates of k are in the reciprocal axes of the conventional cell.", "The remaining notes are on the crystal's structure and ground state.", "Another structure of this formula, one from the Materials Project in space group P6_3cm, lies 17 meV per atom below the crystal.", "The gap in r²SCAN is typically 20 to 30% too narrow, by our tests."], "caution": "The crystal's structure or ground state is in some doubt; see the notes after the results.", "structure": {"cell": {"a": 10.177, "b": 9.454, "c": 5.655, "beta": 101.61}, "sites": [["Y", "4e", 0, 0.0973, 0.25], ["Y", "4e", 0, 0.6925, 0.25], ["Ga", "8f", 0.2041, 0.4068, 0.2843], ["O", "8f", 0.1115, 0.1013, 0.6377], ["O", "8f", 0.1196, 0.258, 0.1169], ["O", "8f", 0.1442, 0.4416, 0.5726]], "relaxed_in": "r²SCAN", "starting_structure": "a calculated one from the Alexandria database"}, "values": {"electron_mass_mₑ": 0.44, "electron_masses_by_direction_mₑ": {"at 4° from a": 0.43, "across that direction": 0.44}, "electron_density_of_states_mass_mₑ": 0.43, "effective_density_of_conduction_states_at_300_K_per_cm3": 7e+18, "conduction_bottom_at": "Γ", "distance_to_the_next_conduction_band_eV": 1.78, "hole_mass_mₑ": 2.5, "hole_masses_by_direction_mₑ": {"at 13° from [10−1]": 1.4, "along b": 3.7, "at 20° from [101]": 5.2}, "hole_density_of_states_mass_mₑ": 2.9, "effective_density_of_valence_states_at_300_K_per_cm3": 1.3e+20, "valence_top_at": "zone-boundary point k = (1, 0, 0)", "distance_to_the_next_valence_band_eV": 0.16}, "ground_state": {"method": "r²SCAN", "program": "dft", "energy_above_hull_meV_per_atom": 55, "magnetic_order": "none"}, "notes_on_the_results": {"notes": ["The remaining notes are on the crystal's structure and ground state.", "Another structure of this formula, one built by analogy in space group Pnma, lies 24 meV per atom below the crystal."]}, "run_times": {"this_property": ["r²SCAN single point with band energies, 5 runs (20 atoms, 36 k-points): from 9 s (bands at 66 k-points) to 21 s (bands at 320 k-points) on 16 vCPUs (AMD EPYC), summing to 81 s.", "BoltzTraP2, band interpolation and Boltzmann transport (20 atoms, 5 bands, 441 irreducible k-points): 6 s on 4 vCPUs (Intel Xeon).", "Together these used 22 vCPU-minutes."]}}